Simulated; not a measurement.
{"formula": "K2PtH2F8", "space_group": "P2_1/c", "property": "relaxed structure and formation energy", "method": {"name": "r²SCAN", "program": "our DFT code", "known_error": "On oxides and halides in our tests, it missed measured formation enthalpies by 0.07 eV per atom and volumes by 1% on average. Its competing phases and elements may have used any of our builds. Put on one zero, their energies agreed within 0.13 meV per atom in nine of ten, but about one magnetic run in fifty ended in another state."}, "notes": ["A learned potential took the relaxation's first steps, and DFT finished it. No distortion of lower symmetry was looked for, except any that an order of spins or orbitals brings, so the crystal may be unstable against one.", "The values with spin–orbit coupling rest on a further run, with no atom moved. All the others leave it out. In our tests on six compounds, our DFT code and VASP differed by 0.01 eV per atom on average in the coupling's effect on the formation energy.", "The hull is built from a list of measured and predicted phases of these elements, in the same method. Most of those were relaxed by a learned potential and then loosely by DFT, which in a few left the potential's cell as it was.", "In our tests the cohesive energies of 22 transition metals missed by 0.4 eV per atom on average, and a compound carries its elements' errors in proportion.", "A label such as F1 counts that element's sites, in the structure's order.", "The formation energy is relative to bcc K, fcc Pt, H₂ molecules and F₂ molecules.", "Our list of phases has no other structure of this formula, so none was compared.", "In our tests on compounds of Rh, Ir, Pd, Pt or Au with oxygen or a halogen, the gap in r²SCAN was typically 30 to 50% narrower than HSE06's, which may itself be too wide.", "With spin–orbit coupling a gap in r²SCAN is usually too narrow, so it needn't be nearer the real one than the gap without."], "values": {"formation_energy_eV_per_atom": -2.162, "energy_above_hull_meV_per_atom": 0, "cohesive_energy_eV_per_atom": 3.63, "band_gap_eV": 2.96, "gap_is_direct": false, "least_direct_gap_eV": 3.01, "density_g_per_cm3": 3.87, "volume_Å3_per_atom": 14.1, "magnetic_order": "none", "formation_energy_with_spin_orbit_eV_per_atom": -2.174, "band_gap_with_spin_orbit_eV": 2.84, "least_direct_gap_with_spin_orbit_eV": 2.87, "dimensions_of_bonding": 3, "is_polar": false, "nearest_neighbours_Å": {"H–F": 0.96, "Pt–F": 1.94, "K–F": 2.63}, "neighbours": {"K": "9 F at 2.63 to 2.90 Å", "Pt": "6 F (4 at 1.94 and 2 at 1.96 Å) [PtF₆ octahedron]", "H": "1 F at 0.96 Å, facing 1 F at 1.53 Å (F–H···F 173°)", "F1": "1 H at 1.53 Å (bonded to another atom), 1 Pt at 1.96 Å and 2 K at 2.81 and 2.89 Å", "F2 and F3": "1 Pt at 1.94 Å and 2 K at 2.63 to 2.81 Å", "F4": "1 H at 0.96 Å and 3 K (1 at 2.76, 1 at 2.88 and 1 at 2.90 Å)"}, "shortest_distances_of_other_pairs_Å": {"K–Pt": 3.73}, "lowest_mixture_of_other_formulas": [{"formula": "K2PtF6", "space_group": "P-3m1", "share_of_atoms": 0.692, "formation_energy_eV_per_atom": -2.384, "structure_is_from": "the Materials Project"}, {"formula": "HF", "space_group": "Cmc2_1", "share_of_atoms": 0.308, "formation_energy_eV_per_atom": -1.647, "structure_is_from": "our own calculations"}], "energy_above_that_mixture_meV_per_atom": -6}, "structure": {"cell": {"a": 5.366, "b": 7.96, "c": 8.587, "beta": 92.31}, "sites": [["K", "4e", 0.4279, 0.1873, 0.7157], ["Pt", "2a", 0, 0, 0], ["H", "4e", 0.1434, 0.6589, 0.0501], ["F", "4e", 0.0932, 0.2345, 0.9668], ["F", "4e", 0.1741, 0.0034, 0.2029], ["F", "4e", 0.2996, 0.5714, 0.4002], ["F", "4e", 0.3025, 0.6039, 0.0575]], "relaxed_in": "r²SCAN", "before_relaxation": {"source": "a guess, made by putting other elements into another crystal's structure, and relaxing or resizing it with learned potentials", "space_group": "P2_1/c", "cell": {"a": 5.393, "b": 8.049, "c": 8.641, "beta": 92.33}, "sites": [["K", "4e", 0.4238, 0.1874, 0.7101], ["Pt", "2a", 0, 0, 0], ["H", "4e", 0.1569, 0.6676, 0.0509], ["F", "4e", 0.083, 0.2328, 0.9641], ["F", "4e", 0.1903, 0.0057, 0.196], ["F", "4e", 0.2888, 0.5697, 0.39], ["F", "4e", 0.3153, 0.6123, 0.0573]]}}, "notes_on_the_results": {"notes": ["No moments survive from a start with parallel spins.", "The band gap is indirect, from the zone-boundary point k = (0.5, 0.5, −0.5) to Γ. The least direct gap lies at the zone-boundary point k = (0.5, 0, 0). Here k is in the reciprocal axes of the conventional cell."]}, "run_times": {"relaxation_and_ground_state": ["The learned potential PET-MAD, first guess at the structure, which DFT may not use (26 atoms): 9 s on 4 vCPUs (AMD EPYC).", "Our DFT code, r²SCAN single point, 2 runs (26 atoms): 15 s (16 k-points) and 25 s (24 k-points, spin-polarised) on 4 vCPUs (Intel Xeon).", "Our DFT code, r²SCAN single point (26 atoms, 112 k-points): 6 s on 16 vCPUs (AMD EPYC).", "Our DFT code, r²SCAN relaxation (26 atoms, 24 k-points, 6 steps): 5 s on 16 vCPUs (AMD EPYC).", "Our DFT code, r²SCAN single point with band energies, 2 runs (26 atoms, 24 k-points): 7 s (bands at 71 k-points) and 8 s (bands at 25 k-points) on 16 vCPUs.", "Our DFT code, r²SCAN+SOC single point with band energies, 2 runs (26 atoms, 16 k-points): 14 s (bands at 13 k-points) and 20 s (with a search for the band edges over many further k-points) on 16 vCPUs (Intel Xeon).", "Together these used 19 vCPU-minutes."]}}